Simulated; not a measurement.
{"formula": "BeSiO3", "space_group": "Ibam", "property": "band gap", "method": {"name": "HSE06, without phonons or spin–orbit coupling, but for the values that name the coupling", "program": "dft"}, "notes": ["Coordinates of k are in the reciprocal axes of the conventional cell."], "structure": {"cell": {"a": 4.626, "b": 10.485, "c": 8.676}, "sites": [["Be", "4a", 0, 0, 0.25], ["Be", "4b", 0.5, 0, 0.25], ["Si", "8j", 0.1917, 0.1615, 0], ["O", "8j", 0.1464, 0.7983, 0], ["O", "16k", 0.2499, 0.4221, 0.3464]], "relaxed_in": "r²SCAN", "starting_structure": "a guess, made by putting other elements into another crystal's structure, and relaxing or resizing it with learned potentials"}, "values": {"band_gap_eV": 7.55, "gap_type": "indirect", "valence_top_at": "zone-boundary point k = (0, 1, 0)", "conduction_bottom_at": "Γ", "least_direct_gap_eV": 7.73, "least_direct_gap_at": "Γ", "band_gap_with_spin_orbit_eV": 7.55}, "ground_state": {"method": "r²SCAN", "program": "dft", "energy_above_hull_meV_per_atom": 28, "band_gap_eV": 6.36, "magnetic_order": "none"}, "notes_on_the_results": {"notes": ["Spin–orbit coupling doesn't change the gap in r²SCAN on this structure, and so is taken not to change HSE06's.", "The remaining notes are on the crystal's structure and ground state.", "The crystal's relaxation began in space group C2/c with 20 atoms in the primitive cell, and ended within 0.03 Å of the higher symmetry of space group Ibam."], "on_the_method": {"known_error": "In our tests on 19 crystals other than halides to which it gave over 6 eV, HSE06 missed the measured gap, mostly an edge of absorption, by 0.65 eV on average, and was usually too narrow."}}, "run_times": {"this_property": ["HSE06 single point with band energies (20 atoms, 36 k-points, bands at 4 k-points): 19 s on 16 vCPUs (Intel Xeon).", "r²SCAN+SOC single point with band energies (20 atoms, 45 k-points, with a search for the band edges over many further k-points): 18 s on 16 vCPUs (Intel Xeon).", "Together these used 9.9 vCPU-minutes.", "Of these, the runs added for a study of the band edges with spin–orbit coupling (methods run: r²SCAN+SOC) used 4.8 vCPU-minutes.", "A calculation may also rest on runs that weren't added for it."]}}